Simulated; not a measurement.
{"formula": "LaMgRhGe2", "space_group": "I-4m2", "property": "orbital make-up of the electronic states", "method": {"name": "r²SCAN, with Löwdin's projections of the states", "program": "our DFT code", "known_error": "In our tests on 61 crystals, our DFT code and VASP agreed within 0.05 eV on a centre and 1 point on a share nine times in ten, but another choice of orbitals often changes a share by 10 to 60% of itself, and typically moves a centre by 0.1 eV, or by 0.3 for an early metal's d and 0.7 for a metal's p."}, "notes": ["Our DFT code projects the states on free atoms' orbitals, made orthogonal by Löwdin's method, and our own script averages over energy, so counts and shares are approximate.", "A shell's centre is the mean energy of the middle 80% of its filled states, over all its element's atoms, and its marks are the means around their 10% and 90% points. Its count includes its share of the bonds, so a formally empty shell has one too.", "Energies are from the Fermi level, and states are counted down to −12 eV, or −17 for La 5d, Ge 4s and Ge 4p. A shell may have gaps between its marks, so its centre is a mean and needn't be a level. Weight in a distant band can pull a mark far out, and the centre too.", "Densities of states are of both spins, and are converged to about 5%, except beside narrow peaks and in dips. Those at the Fermi level are averaged over about 0.1 eV, so beside a steep edge they take in its tail.", "The rest of the states lies in shells that aren't named, such as most elements' outer s, or in no orbital, as between the atoms. Most metals' empty p shells aren't projected on, so their neighbours' counts and shares take in part of that weight.", "The d shell of La is wide enough to take in part of the neighbours' states, so its weight in the filled states and at the Fermi level can be too high.", "The f shell of La is empty in the free atom, so its count is mixed in from other states, and its weight in the filled states and at the Fermi level depends much on the projection."], "values": {"filled_shells": {"La 5d": {"electrons_per_atom": 2.2, "centre_eV": -2.26, "lower_mark_eV": -7.8, "upper_mark_eV": -0.3}, "La 4f": {"electrons_per_atom": 0.2, "centre_eV": -1.67, "lower_mark_eV": -5.1, "upper_mark_eV": -0.3}, "Rh 4d": {"electrons_per_atom": 8.5, "centre_eV": -2.09, "lower_mark_eV": -3.6, "upper_mark_eV": -0.6}, "Ge 4s": {"electrons_per_atom": 1.4, "centre_eV": -8.76, "lower_mark_eV": -10.0, "upper_mark_eV": -5.0}, "Ge 4p": {"electrons_per_atom": 3.2, "centre_eV": -2.72, "lower_mark_eV": -5.7, "upper_mark_eV": -0.6}}, "states_at_the_fermi_level_per_eV_per_atom": 0.35, "mean_states_per_eV_per_atom_in_ranges_from_the_fermi_level": {"−1.5 to 0 eV": 0.79, "−0.3 to 0 eV": 0.53, "0 to 0.3 eV": 0.33, "0 to 1.5 eV": 0.31}, "shares_at_the_fermi_level_percent": {"Rh 4d": 31, "La 5d": 31, "Ge 4p": 26, "La 4f": 3, "Ge 4s": 2, "the rest": 7}, "states_at_the_fermi_level_per_eV_per_atom_of_its_element": {"La 5d": 0.55, "La 4f": 0.051, "Rh 4d": 0.55, "Ge 4s": 0.022, "Ge 4p": 0.23}}, "structure": {"cell": {"a": 4.207, "c": 11.185}, "sites": [["La", "2a", 0, 0, 0], ["Mg", "2c", 0, 0.5, 0.25], ["Rh", "2d", 0, 0.5, 0.75], ["Ge", "4e", 0, 0, 0.3859]], "relaxed_in": "r²SCAN", "starting_structure": "a calculated one from the Open Quantum Materials Database"}, "ground_state": {"method": "r²SCAN", "program": "our DFT code", "energy_above_hull_meV_per_atom": 28, "magnetic_order": "none"}, "notes_on_the_results": {"notes": ["Within 1.5 eV of the Fermi level the density of states, per eV and atom and averaged over about 0.1 eV, is highest (1.06) at −1.00 eV. Within 1.5 eV of the Fermi level it is lowest (0.20) at +0.85 eV."]}, "run_times": {"this_property": ["Our DFT code, r²SCAN single point with density of states (5 atoms, 9×9×9 k-mesh, 17×17×17 k-mesh for the density of states): 57 s on 4 vCPUs (AMD EPYC)."]}}